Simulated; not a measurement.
{"formula": "BaCuZn4", "space_group": "C2/m", "property": "plasma frequency and Fermi velocity", "method": {"name": "r²SCAN", "program": "The DFT code and BoltzTraP2 26.3.1", "known_error": "In our tests on 28 metals, its plasma frequencies missed the measured ones by 13% in the median and were mostly too high, most of all in the magnets Fe and FeSn, at 1.7 and 2.6 times the measured."}, "notes": ["BoltzTraP2 interpolated the bands from 5010 irreducible k-points. The sums over the Fermi surface are at 300 K, without spin–orbit coupling. The plasma frequency is Drude's, unscreened. All electrons are taken to have one mean free path λ, which isn't calculated. Correlations that make electrons heavier are left out."], "structure": {"cell": {"a": 10.609, "b": 7.247, "c": 6.68, "beta": 107.96}, "sites": [["Ba", "4i", 0.16, 0, 0.8157], ["Cu", "4i", 0.4223, 0, 0.281], ["Zn", "4g", 0, 0.329, 0], ["Zn", "4i", 0.2002, 0, 0.3233], ["Zn", "8j", 0.1147, 0.3012, 0.4149]], "relaxed_in": "r²SCAN", "starting_structure": "a calculated one from the Alexandria database"}, "values": {"plasma_frequency_eV": 3.58, "rms_fermi_velocity_1e5_m_per_s": 4.89, "resistivity_times_mean_free_path_1e-16_ohm_m2": 20.1, "lowest_plasma_frequency_eV": 3.31, "highest_plasma_frequency_eV": 4.02, "resistivity_times_mean_free_path_along_best_axis_1e-16_ohm_m2": 16.3, "resistivity_times_mean_free_path_along_worst_axis_1e-16_ohm_m2": 22.9}, "ground_state": {"method": "r²SCAN", "program": "dft", "energy_above_hull_meV_per_atom": 78, "magnetic_order": "none"}, "notes_on_the_results": {"notes": ["The plasma frequency is 4.02 eV at 14° from the normal to the bc plane, 3.38 along b and 3.31 at 14° from c, with a root mean square of 3.58. On their own k-mesh, these sums have 0.42 states per eV and atom at the Fermi level.", "The resistivity times λ is 16.3 × 10⁻¹⁶ Ω m² at 7° from the normal to the bc plane, 22.5 at 7° from c and 22.9 along b, with a harmonic mean of 20.1."]}, "run_times": {"this_property": ["r²SCAN single point with band energies, 12 runs (12 atoms, 180 k-points): from 15 s (bands at 114 k-points) to 55 s (bands at 1,670 k-points) on 16 vCPUs, summing to 7.0 min.", "BoltzTraP2, band interpolation and Boltzmann transport, 4 runs (12 atoms, 6 bands): from 4 s (114 irreducible k-points) to 16 s (1,859 irreducible k-points) on 4 vCPUs (Intel Xeon), summing to 29 s.", "BoltzTraP2, band interpolation and Boltzmann transport (12 atoms, 6 bands, 5,010 irreducible k-points): 63 s on 32 vCPUs (AMD EPYC).", "Together these used 2.5 vCPU-hours."]}}